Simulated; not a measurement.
{"formula": "La2MnAgC", "space_group": "P4/mmm", "property": "relaxed structure and formation energy", "method": {"name": "r²SCAN", "program": "dft", "known_error": "On magnetic metals in our tests, it missed measured formation enthalpies by 0.08 eV per atom and volumes by 2% on average. Its competing phases and elements may have used any of our builds. Put on one zero, their energies agreed within 0.13 meV per atom in nine of ten, but about one magnetic run in fifty ended in another state."}, "notes": ["A learned potential took the relaxation's first steps, and DFT finished it. No distortion of lower symmetry was looked for, except any that an order of spins or orbitals brings, so the crystal may be unstable against one.", "The hull is built from a list of measured and predicted phases of these elements, in the same method. Most of those were relaxed by a learned potential and then loosely by DFT, which in a few left the potential's cell as it was.", "In our tests the cohesive energies of 22 transition metals missed by 0.4 eV per atom on average, and a compound carries its elements' errors in proportion.", "The states at the Fermi level are averaged over about 0.1 eV.", "Our list of phases has no other structure of this formula, so none was compared.", "r²SCAN can give a metal moments that are too large, or that the real one lacks, and can choose the wrong order."], "structure": {"cell": {"a": 5.357, "c": 3.947}, "sites": [["La", "2e", 0, 0.5, 0.5], ["Mn", "1a", 0, 0, 0], ["Ag", "1c", 0.5, 0.5, 0], ["C", "1b", 0, 0, 0.5]], "relaxed_in": "r²SCAN", "before_relaxation": {"source": "a calculated one from the Alexandria database", "space_group": "P4/mmm", "cell": {"a": 5.406, "c": 3.818}, "sites": [["La", "2e", 0, 0.5, 0.5], ["Mn", "1a", 0, 0, 0], ["Ag", "1c", 0.5, 0.5, 0], ["C", "1b", 0, 0, 0.5]]}}, "values": {"formation_energy_eV_per_atom": -0.239, "energy_above_hull_meV_per_atom": 7, "cohesive_energy_eV_per_atom": 4.55, "band_gap_eV": 0.0, "states_at_fermi_level_per_eV_per_atom": 0.66, "unenhanced_sommerfeld_coefficient_mJ_per_K2_per_mol_of_atoms": 1.55, "density_g_per_cm3": 6.64, "volume_Å3_per_atom": 22.65, "magnetic_order": "antiferromagnetic", "kind_of_order_is_decided_in_this_method": true, "net_moment_μB_per_formula_unit": 0.0, "dimensions_of_bonding": 3, "is_polar": false, "nearest_neighbours_Å": {"Mn–C": 1.97, "La–C": 2.68, "La–Ag": 3.33}, "neighbours": {"La": "2 C at 2.68 Å (180° apart), 4 Mn at 3.33 Å, 4 Ag at 3.33 Å and 6 La (4 at 3.79 and 2 at 3.95 Å)", "Mn": "2 C at 1.97 Å (180° apart) and 8 La at 3.33 Å", "Ag": "8 La at 3.33 Å", "C": "2 Mn at 1.97 Å (180° apart) and 4 La at 2.68 Å [CMn₂La₄ octahedron]"}, "shortest_distances_of_other_pairs_Å": {"Mn–Ag": 3.79, "Mn–Mn": 3.95, "Ag–Ag": 3.95}, "lowest_mixture_of_other_formulas": [{"formula": "La11Mn3C18", "space_group": "R-3", "share_of_atoms": 0.356, "formation_energy_eV_per_atom": -0.378, "structure_is_from": "the Materials Project"}, {"formula": "LaAg", "space_group": "Pnma", "share_of_atoms": 0.311, "formation_energy_eV_per_atom": -0.268, "structure_is_by_analogy": true}, {"formula": "LaMn5", "space_group": "Amm2", "share_of_atoms": 0.2, "formation_energy_eV_per_atom": -0.022, "structure_is_by_analogy": true}, {"formula": "La2Ag", "space_group": "Pnma", "share_of_atoms": 0.133, "formation_energy_eV_per_atom": -0.181, "structure_is_by_analogy": true}], "energy_above_that_mixture_meV_per_atom": 7}, "notes_on_the_results": {"notes": ["The formation energy is relative to double hcp La, antiferromagnetic δ-Mn (lower in r²SCAN than its usual form), fcc Ag and graphite."]}, "run_times": {"relaxation_and_ground_state": ["The learned potential PET-OMat, first guess at the structure, which DFT may not use (5 atoms): 9 s on 4 vCPUs (AMD EPYC).", "r²SCAN single point, 10 runs: from 6 s (5 atoms, 350 k-points, light settings) to 27 s (10 atoms, 192 k-points, spin-polarised, light settings) on 4 vCPUs (Intel Xeon), summing to 2.7 min.", "r²SCAN single point, 2 runs (spin-polarised): 11 s (10 atoms, 392 k-points) and 21 s (20 atoms, 96 k-points, light settings) on 16 vCPUs (AMD EPYC).", "r²SCAN relaxation (5 atoms, 350 k-points, spin-polarised, 5 steps): 23 s on 4 vCPUs (Intel Xeon).", "r²SCAN relaxation (10 atoms, 245 k-points, spin-polarised, 5 steps): 12 s on 16 vCPUs (AMD EPYC).", "r²SCAN single point with band energies (10 atoms, 392 k-points, bands at 100 k-points, spin-polarised): 19 s on 16 vCPUs (AMD EPYC).", "Together these used 30 vCPU-minutes."]}}